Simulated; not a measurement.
{"material": "amorphous Sb₄₆Se₅₄", "family": "infrared chalcogenide glasses", "design": {"base": "Se", "second": "Sb", "second_percent": 46, "third": null, "third_percent": 0, "fourth": null, "fourth_percent": 0}, "nominal_atomic_percent": {"Sb": 46.0, "Se": 54.0}, "method": "One cell of this glass, which learned potentials quenched from the melt and DFT then relaxed. One cell's values scatter about the glass's. The melts were cooled under a load, which was chosen to bring six trial glasses near their measured densities. So fast a quench leaves more disorder than a real glass has, and the composition may really crystallise or unmix. VASP then calculated the cells in r²SCAN+rVV10 at one k-point, without spin. A learned potential proposes how the ions follow a strain or a field, and directions in which it slides are pinned. That can leave one cell's modulus a fifth too high. The moduli are Voigt's averages, an upper bound. Neighbours are counted within 0.4 Å of the sum of their covalent radii but not across four-membered rings, and their means are over the atoms. The mean bond length averages each kind of bond's median. The formation energy is from the elements' crystals and molecules, with no correction. The electrons' responses are plain r²SCAN's. The spectrum is of independent electrons on a finer mesh, with the empty bands raised by HSE06's shift. Tauc's line is fitted where α is 100,000 to 400,000 per cm. The index is at 1550 nm, from that spectrum alone. The index leaves out the defects' absorption, below the Tauc gap or under 0.25 eV in r²SCAN. A nearly gapless cell's index can be a fifth from the others'.", "check_against_measurements": {"summary": "Against measurements on chalcogenide films and glasses, this method's mean error, and its root-mean-square error in a change, were: density 3% low and 4% (32 cases, and 1 with no value); Young's modulus 14% low and 20% (32 cases); index 7% high and 11% (18 cases); dielectric constant κ 4% high and 24% (8 cases, and 2 with no value); Tauc gap 22% low and 29% (27 cases). Over amorphous materials of all sorts, they were 1% high and 2% for 50 bond lengths, and 1% high and 13% for 53 coordination numbers. Between like materials the Tauc gap did no better than predicting no change. There were too few cases to judge dielectric constant κ. No formation energy or thermal conductivity was compared.", "properties": {"density": {"bar": "met", "least_change_taken_as_resolved": "10%"}, "Young's modulus": {"bar": "missed, with an error in a change of 20%, against a bar of 13% and 44% for predicting no change", "least_change_taken_as_resolved": "22%"}, "refractive index": {"bar": "missed, with an error in a change of 11%, against a bar of 3.5% and 22% for predicting no change", "least_change_taken_as_resolved": "13%"}, "mean bond length": {"bar": "missed, with an error in a change of 2.7% among films, against a bar of 2% and 22% for predicting no change", "least_change_taken_as_resolved": "4%"}, "mean coordination number": {"bar": "missed, with an error in a change of 13% (15% among films), against a bar of 10% and 69% for predicting no change", "least_change_taken_as_resolved": "17%"}}, "failed": {"Tauc gap, between like materials": "an error in a change of 29%, against a bar of 9% and 24% for predicting no change"}}, "atoms_in_the_cell": {"Sb": 46, "Se": 54}, "density_g_per_cm3": 5.317, "youngs_modulus_gpa": 17.996, "mean_coordination": 2.58, "mean_bond_length_angstrom": 2.677, "formation_energy_ev_per_atom": -0.154, "bulk_modulus_gpa": 15.636, "shear_modulus_gpa": 6.878, "failures": [], "structure_from_the_learned_potential": {"cubic_cell_side_angstrom": 14.427, "positions_angstrom": {"Sb": [[4.572, 13.202, 12.286], [1.18, 13.079, 3.045], [1.095, 13.422, 9.303], [0.334, 7.947, 6.428], [4.751, 5.517, 0.657], [10.47, 7.262, 3.646], [7.303, 1.055, 4.835], [1.601, 5.066, 5.4], [8.798, 11.352, 10.669], [9.189, 13.599, 1.94], [7.065, 12.487, 7.031], [10.905, 2.986, 12.357], [11.173, 1.586, 4.863], [6.087, 6.16, 11.383], [9.799, 7.787, 12.001], [4.174, 13.961, 3.689], [6.654, 10.716, 14.076], [9.307, 3.202, 1.429], [14.381, 2.934, 9.265], [1.673, 9.902, 11.11], [2.907, 4.066, 11.585], [4.705, 11.121, 3.164], [9.935, 0.487, 8.356], [2.578, 2.396, 4.752], [0.56, 1.42, 13.891], [4.388, 5.786, 5.484], [13.906, 9.38, 2.201], [13.312, 11.188, 4.993], [13.66, 4.012, 2.437], [8.548, 8.745, 6.797], [13.203, 6.034, 7.999], [6.75, 7.495, 3.289], [12.31, 13.412, 11.32], [8.672, 6.605, 0.032], [12.02, 11.63, 14.301], [11.55, 9.373, 8.595], [3.867, 0.803, 7.742], [7.126, 2.426, 10.793], [12.347, 8.73, 14.293], [13.997, 10.517, 7.719], [9.257, 4.661, 8.256], [0.568, 4.28, 13.306], [2.15, 7.806, 8.671], [5.363, 1.59, 14.322], [5.159, 9.837, 9.194], [2.09, 8.489, 1.094]], "Se": [[12.989, 13.836, 8.78], [0.762, 8.609, 13.227], [8.039, 8.814, 10.314], [10.07, 9.549, 4.831], [7.179, 11.269, 2.157], [4.185, 9.878, 11.747], [6.332, 10.134, 6.207], [5.773, 4.258, 9.57], [4.088, 13.147, 6.191], [7.511, 6.596, 5.712], [12.98, 3.517, 4.928], [13.305, 4.297, 11.331], [9.312, 5.321, 10.864], [1.941, 4.592, 9.18], [1.466, 5.365, 2.83], [12.859, 7.596, 10.017], [6.414, 7.921, 0.139], [6.356, 4.985, 2.699], [10.822, 6.335, 6.957], [9.444, 11.794, 7.937], [6.517, 4.475, 13.359], [9.145, 10.475, 13.367], [2.865, 10.341, 8.109], [11.439, 10.725, 10.83], [1.458, 10.871, 4.474], [3.51, 3.139, 0.796], [4.432, 6.897, 7.84], [10.002, 8.546, 1.36], [12.447, 1.009, 13.415], [7.082, 1.435, 2.28], [4.793, 2.696, 6.183], [11.275, 4.583, 14.346], [7.396, 1.215, 8.439], [9.019, 3.066, 5.1], [4.232, 7.902, 3.938], [1.009, 12.406, 11.714], [11.074, 1.341, 2.236], [11.106, 2.897, 8.574], [9.076, 13.472, 4.531], [0.351, 1.635, 2.083], [8.926, 1.737, 13.792], [5.877, 12.345, 9.403], [11.086, 11.819, 2.268], [4.787, 1.339, 11.492], [0.058, 11.937, 0.666], [13.739, 13.745, 4.786], [3.262, 10.872, 0.963], [1.33, 1.232, 10.696], [13.018, 7.09, 3.492], [3.658, 14.078, 0.208], [3.554, 6.505, 12.061], [9.893, 14.392, 10.922], [1.466, 1.318, 6.874], [6.996, 13.255, 13.059]]}}, "structure_relaxed_by_dft": {"cubic_cell_side_angstrom": 14.551, "positions_angstrom": {"Sb": [[4.519, 13.334, 12.27], [0.889, 13.713, 2.944], [1.23, 13.725, 9.516], [0.143, 7.979, 6.501], [4.932, 5.517, 0.647], [10.346, 7.204, 3.932], [7.606, 1.11, 4.82], [1.624, 5.138, 5.457], [8.605, 11.515, 10.626], [9.573, 13.871, 1.979], [7.07, 12.597, 6.96], [11.18, 2.822, 12.526], [11.422, 1.644, 4.969], [6.302, 6.113, 11.509], [9.841, 8.266, 12.539], [3.84, 14.052, 3.475], [6.564, 10.813, 14.105], [9.422, 3.157, 1.377], [0.036, 3.122, 9.497], [1.559, 9.958, 11.12], [2.977, 4.062, 11.828], [4.569, 11.223, 2.984], [10.153, 0.409, 8.461], [2.652, 2.514, 4.839], [0.709, 1.382, 14.136], [4.427, 5.88, 5.573], [14.476, 9.724, 2.014], [13.365, 11.452, 5.111], [13.421, 4.625, 2.798], [8.372, 8.855, 6.994], [13.228, 6.027, 8.142], [6.766, 7.527, 3.354], [12.477, 13.398, 11.405], [8.774, 6.747, 0.277], [12.114, 11.508, 14.366], [11.501, 9.314, 8.715], [3.975, 0.782, 7.642], [7.523, 2.664, 10.894], [12.081, 8.554, 0.004], [13.965, 10.506, 7.793], [9.326, 4.301, 8.028], [0.656, 4.305, 13.598], [2.069, 8.021, 8.669], [5.417, 1.49, 14.248], [5.098, 10.014, 9.147], [2.286, 8.463, 0.855]], "Se": [[13.228, 13.994, 8.934], [0.872, 8.448, 13.177], [7.625, 9.148, 10.583], [10.173, 9.469, 5.141], [7.018, 11.545, 2.031], [4.108, 9.892, 11.623], [6.342, 10.272, 6.052], [5.77, 4.239, 9.763], [3.967, 13.279, 6.009], [7.45, 6.66, 5.875], [13.226, 3.563, 5.167], [13.512, 4.348, 11.621], [9.31, 4.732, 10.717], [1.996, 4.791, 9.457], [1.351, 5.522, 2.904], [12.874, 7.609, 10.157], [6.473, 7.986, 0.371], [6.477, 4.987, 2.782], [10.846, 6.269, 7.094], [9.356, 11.757, 7.965], [6.842, 4.514, 13.585], [9.133, 10.612, 13.539], [2.676, 10.586, 8.13], [11.324, 10.792, 10.861], [1.144, 10.687, 4.171], [3.601, 3.168, 0.539], [4.367, 7.112, 7.891], [10.03, 8.714, 1.694], [12.736, 0.831, 13.595], [7.253, 1.329, 2.313], [4.931, 2.737, 6.198], [11.326, 4.558, 14.444], [7.727, 1.423, 8.507], [9.277, 3.18, 5.001], [4.192, 7.832, 3.885], [1.015, 12.569, 11.831], [11.329, 1.444, 2.284], [11.392, 2.733, 8.28], [9.376, 13.639, 4.575], [0.491, 1.716, 2.215], [9.139, 1.582, 13.921], [5.832, 12.566, 9.296], [11.467, 12.026, 2.268], [4.883, 1.286, 11.62], [0.094, 11.7, 0.307], [14.212, 13.929, 5.277], [3.423, 10.836, 0.673], [1.38, 1.376, 10.933], [12.917, 7.08, 3.667], [3.682, 14.113, 0.109], [3.81, 6.486, 12.301], [10.104, 0.01, 11.02], [1.558, 1.581, 7.041], [6.988, 13.264, 13.055]]}}, "run_times": ["melt and quench on a learned NEP in LAMMPS, and an anneal on PET-MAD-S 1.6, 6 runs (100 atoms): 689 to 873 s each on 4 vCPUs (Intel Xeon).", "r²SCAN+rVV10 relaxation in VASP, 6 runs (100 atoms): 651 to 1,660 s each on 16 vCPUs (AMD EPYC, Intel Xeon).", "r²SCAN response to a field in VASP, 4 runs (100 atoms): 1,542 to 2,703 s each on 16 vCPUs (AMD EPYC).", "r²SCAN+rVV10 force constants in VASP, 4 runs (100 atoms): 620 to 738 s each on 16 vCPUs (AMD EPYC, Intel Xeon).", "r²SCAN+rVV10 elastic constants in VASP, 6 runs (100 atoms): 554 to 1,279 s each on 16 vCPUs (AMD EPYC).", "HSE06 levels in VASP, 4 runs (100 atoms): 169 to 247 s each on 16 vCPUs (AMD EPYC, Intel Xeon).", "r²SCAN optical spectrum in VASP, 4 runs (100 atoms): 412 to 584 s each on 16 vCPUs (AMD EPYC, Intel Xeon)."]}